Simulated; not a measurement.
{"formula": "Cs3PrPm2S6", "space_group": "C2/m", "property": "orbital make-up of the electronic states", "method": {"name": "r²SCAN+rVV10, with Löwdin's projections of the states", "program": "our DFT code", "known_error": "In our tests on 61 crystals, our DFT code and VASP agreed within 0.05 eV on a centre and 1 point on a share nine times in ten, but another choice of orbitals often changes a share by 10 to 60% of itself, and typically moves a centre by 0.1 eV, or by 0.3 for an early metal's d and 0.7 for a metal's p."}, "notes": ["Our DFT code projects the states on free atoms' orbitals, made orthogonal by Löwdin's method, and our own script averages over energy, so counts and shares are approximate.", "A shell's centre is the mean energy of the middle 80% of its filled states, over all its element's atoms, and its marks are the means around their 10% and 90% points. Its count includes its share of the bonds, so a formally empty shell has one too.", "Energies are from the valence-band top, and states are counted down to −17 eV. A shell may have gaps between its marks, so its centre is a mean and needn't be a level. Weight in a distant band can pull a mark far out, and the centre too.", "The shares of the highest filled and the lowest empty state are means over any states that are degenerate with them. Those within 0.3 eV can differ, since a flatter band nearby can outweigh that state.", "The rest of the states lies in shells that aren't named, such as most elements' outer s, or in no orbital, as between the atoms. Most metals' empty p shells aren't projected on, so their neighbours' counts and shares take in part of that weight.", "The empty d shell of Cs isn't projected on, so the other atoms' shares take in part of that weight.", "The d shells of Pr and Pm are wide enough to take in part of the neighbours' states, so their weight in the filled states can be too high.", "These states are calculated without spin–orbit coupling, which would split Cs 5p.", "The remaining notes are on the crystal's structure and ground state.", "Pr and Pm are calculated as trivalent, with their 4f electrons held in the core, so those moments and levels are left out. Their PAW files are pslibrary's, regenerated with an added f projector that was set by agreement with VASP.", "The gap in r²SCAN+rVV10 is usually too narrow, but the 4f levels that are left out, above all Pr's and Tb's, can really lie inside a wide gap, and make the real one narrower still."], "values": {"filled_shells": {"Cs 5p": {"electrons_per_atom": 6.0, "centre_eV": -7.78, "lower_mark_eV": -8.3, "upper_mark_eV": -7.5}, "Pr 5d": {"electrons_per_atom": 1.8, "centre_eV": null, "lower_mark_eV": null, "upper_mark_eV": -0.9}, "Pm 5d": {"electrons_per_atom": 1.8, "centre_eV": null, "lower_mark_eV": null, "upper_mark_eV": -0.9}, "S 3p": {"electrons_per_atom": 4.9, "centre_eV": -1.19, "lower_mark_eV": -2.1, "upper_mark_eV": -0.4}}, "shares_within_0.3_eV_of_the_valence_band_top_percent": {"S 3p": 94, "Pm 5d": 1, "Pr 5d": 1, "the rest": 4}, "shares_within_0.3_eV_of_the_conduction_band_bottom_percent": {"Pm 5d": 41, "Pr 5d": 24, "S 3p": 7, "the rest": 28}, "shares_of_the_highest_filled_state_percent": {"S 3p": 98, "the rest": 2}, "shares_of_the_lowest_empty_state_percent": {"Pm 5d": 41, "Pr 5d": 24, "S 3p": 5, "the rest": 30}}, "structure": {"cell": {"a": 7.27, "b": 12.591, "c": 8.414, "beta": 106.75}, "sites": [["Cs", "2a", 0, 0, 0], ["Cs", "4g", 0, 0.334, 0], ["Pr", "2d", 0, 0.5, 0.5], ["Pm", "4h", 0, 0.1667, 0.5], ["S", "4i", 0.2256, 0, 0.6882], ["S", "8j", 0.2314, 0.3314, 0.6884]], "relaxed_in": "r²SCAN+rVV10", "starting_structure": "a calculated one from the Alexandria database"}, "ground_state": {"method": "r²SCAN+rVV10", "program": "our DFT code", "energy_above_hull_meV_per_atom": 3, "magnetic_order_without_4f_moments": "none"}, "notes_on_the_results": {"notes": ["Part of Pr 5d lies far down, among the s bands, which pull its lower mark down to −10.6 eV, and can pull its centre too, which comes out at −2.43 eV, so neither is given as a value.", "Part of Pm 5d lies far down, among the s bands, which pull its lower mark down to −10.6 eV, and can pull its centre too, which comes out at −2.43 eV, so neither is given as a value.", "The highest energy at which Cs 5p holds most of the states is −7.37 eV, and the next band begins 4.70 eV above that."]}, "run_times": {"this_property": ["Our DFT code, r²SCAN+rVV10 single point with density of states (12 atoms, 48 k-points, 567-point k-mesh for the density of states): 37 s on 16 vCPUs (Intel Xeon)."]}}